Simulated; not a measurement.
{"formula": "K3InBi2", "space_group": "Ibam", "property": "band gap", "method": {"name": "HSE06, without phonons or spin–orbit coupling, but for the values that name the coupling", "program": "dft", "known_error": "In our tests on 56 compounds of Tl, Pb or Bi, HSE06 without spin–orbit coupling missed the measured gap by 0.5 eV on average, and was usually too wide."}, "notes": ["The change that spin–orbit coupling makes to the gap is from HSE06 made self-consistent with it.", "The gap with the coupling is the one to compare with measurement.", "In our tests on 16 gaps under 4 eV, HSE06 with the coupling was 0.2 eV narrower than measured on average, and it can be 1 eV narrower in an ionic crystal.", "The remaining notes are on the crystal's structure and ground state.", "The ground state's two gaps alone don't show whether spin–orbit coupling has inverted the bands."], "caution": "Some of these results are doubtful; see the notes after them.", "structure": {"cell": {"a": 8.377, "b": 15.568, "c": 7.525}, "sites": [["K", "4a", 0, 0, 0.25], ["K", "8j", 0.2019, 0.3268, 0], ["In", "4b", 0.5, 0, 0.25], ["Bi", "8j", 0.2005, 0.6036, 0]], "relaxed_in": "r²SCAN+rVV10", "starting_structure": "a calculated one from the Open Quantum Materials Database"}, "values": {"band_gap_eV": 0.74, "gap_type": "direct", "valence_top_at": "Γ", "conduction_bottom_at": "Γ", "least_direct_gap_eV": 0.74, "band_gap_with_spin_orbit_eV": 0.15, "least_direct_gap_with_spin_orbit_eV": 0.15}, "ground_state": {"method": "r²SCAN+rVV10", "program": "dft", "energy_above_hull_meV_per_atom": 8, "band_gap_eV": 0.6, "band_gap_with_spin_orbit_eV": 0.13, "magnetic_order": "none"}, "notes_on_the_results": {"notes": ["In so narrow a gap the coupling may have inverted the bands, which this calculation doesn't check."]}, "run_times": {"this_property": ["HSE06 single point with band energies (12 atoms, 32 k-points, bands at 6 k-points): 34 s on 32 vCPUs (Intel Xeon).", "HSE06 single point with band energies, 2 runs (12 atoms): 17 s (3×3×3 k-mesh, bands at 8 k-points) and 28 s (16 k-points, bands at 6 k-points) on 16 vCPUs.", "HSE06+SOC single point (12 atoms, 3×3×3 k-mesh): 4.3 min on 16 vCPUs (Intel Xeon).", "HSE06+SOC single point with band energies, 3 runs (12 atoms, 3×3×3 k-mesh, bands at 4 k-points): 2.5 to 3.5 min each on 32 vCPUs (Intel Xeon), summing to 8.8 min.", "Together these used 6.3 vCPU-hours."]}}